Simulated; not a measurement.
{"formula": "Li2SnF6", "space_group": "P4_2/mnm", "property": "Seebeck coefficient against doping and temperature", "of": {"carriers": "electrons"}, "method": {"name": "Boltzmann equation at a constant relaxation time, on HSE06's bands with spin–orbit coupling, as our own script fitted them to its levels and r²SCAN's", "program": "The DFT code and BoltzTraP2 26.3.1", "known_error": "In our only tests with gaps over 1 eV in r²SCAN, on three oxides and TiCoSb, whose gaps reach 2.2 eV, it fell short of all 14 measured coefficients, typically by a third. Our checks add no k-points between the lines that a note describes, so a value can occasionally be off by several times what they show, above all where many bands cross near an edge, as in a supercell."}, "notes": ["Each mass is that of one parabolic band with as many electrons and the same conductivity or Seebeck coefficient.", "The values without an axis are for grains of all orientations side by side.", "While one sign of carrier conducts, the coefficient depends on how the relaxation time changes with energy, and not on its length. The second set of values has scattering in proportion to the density of states, which in doped crystals missed measurements by more, nearly always falling short, and sometimes had the wrong sign.", "The highest power factor is sought among the dopings of 10¹⁷ to 10²¹ per cm³ that give the coefficient the carriers' own sign, and leave the Fermi level within 0.5 eV of the gap.", "Doping only moves the Fermi level in the static crystal's bands, which is crude at 10²¹ per cm³. Phonon drag and polarons are left out, and whether the crystal can be so doped or so heated isn't calculated.", "The remaining notes are on the crystal's structure and ground state.", "The gap of a halide in r²SCAN is typically 25 to 35% too narrow, by our tests."], "values": {"net_doping_per_cm3": [1e+18, 1e+19, 1e+20, 1e+21], "seebeck_coefficient_microvolt_per_K": {"300 K": [-460, -266, -100, -25], "600 K": [-550, -354, -169, -47], "900 K": [-604, -406, -216, -68]}, "seebeck_coefficient_with_scattering_by_density_of_states_microvolt_per_K": {"300 K": [-415, -223, -69, -11], "600 K": [-502, -306, -126, -18], "900 K": [-552, -355, -167, -28]}, "seebeck_coefficient_by_axis_microvolt_per_K": {"a": {"300 K": [-460, -266, -100, -24], "600 K": [-550, -353, -169, -47], "900 K": [-604, -406, -216, -70]}, "c": {"300 K": [null, -266, -101, -27], "600 K": [-551, -354, -170, null], "900 K": [-604, -407, -216, null]}}, "conductivity_over_relaxation_time_1e18_per_ohm_m_s": {"300 K": [0.036, 0.36, 3.5, 29], "600 K": [0.034, 0.34, 3.4, 28], "900 K": [0.033, 0.33, 3.2, 27]}, "conductivity_over_relaxation_time_by_axis_1e18_per_ohm_m_s": {"a": {"300 K": [0.035, 0.35, 3.4, 28], "600 K": [0.034, 0.34, 3.3, 27], "900 K": [0.032, 0.32, 3.2, 26]}, "c": {"300 K": [null, 0.37, 3.6, 31], "600 K": [0.035, 0.35, 3.5, 29], "900 K": [0.034, 0.34, 3.3, 28]}}, "fermi_level_above_the_conduction_band_bottom_eV": {"300 K": [-0.07, -0.01, 0.09, 0.42], "600 K": [-0.2, -0.08, 0.07, 0.41], "900 K": [-0.35, -0.17, 0.03, 0.4]}, "conductivity_mass_in_electron_masses": {"300 K": [0.79, 0.79, 0.82, 0.98], "600 K": [0.82, 0.82, 0.84, 1.0], "900 K": [0.85, 0.86, 0.87, 1.0]}, "seebeck_mass_in_electron_masses": {"300 K": [0.77, 0.77, 0.78, 0.83], "600 K": [0.78, 0.78, 0.78, 0.79], "900 K": [0.79, 0.79, 0.79, 0.78]}, "highest_power_factor_over_relaxation_time_1e10_W_per_m_K2_s": {"300 K": null, "600 K": 9.9, "900 K": 17}, "doping_at_that_power_factor_per_cm3": {"300 K": null, "600 K": 2e+20, "900 K": 3e+20}, "seebeck_coefficient_at_that_power_factor_microvolt_per_K": {"300 K": null, "600 K": -135, "900 K": -143}, "gap_of_these_bands_eV": 7.72}, "structure": {"cell": {"a": 4.695, "c": 9.132}, "sites": [["Li", "4e", 0, 0, 0.3387], ["Sn", "2a", 0, 0, 0], ["F", "4f", 0.2982, 0.2982, 0], ["F", "8j", 0.3021, 0.3021, 0.3387]], "relaxed_in": "r²SCAN", "starting_structure": "a calculated one from the Materials Cloud three-dimensional crystals database, as copied in the data set Massive Atomic Diversity"}, "ground_state": {"method": "r²SCAN", "program": "dft", "energy_above_hull_meV_per_atom": 10, "magnetic_order": "none"}, "notes_on_the_results": {"notes": ["The bands are r²SCAN's, corrected by a fit to HSE06's own levels at 36 k-points. Near the edges the fit misses a point that is left out of it by about 6 meV, on average.", "The bands have a gap of 7.72 eV, against a gap of 6.22 eV in r²SCAN with spin–orbit coupling.", "Within 0.3 eV of their bottom, the conduction bands have minima at Γ (one valley).", "The sums count the calculated bands' states within 1.2 eV of the band edges, with BoltzTraP2's limit on the Fermi function's argument (fd._FD_XMAX) set to 60. For the second set, our script finds the mean squared velocity at each energy in bins of 0.005 meV, on up to eight randomly shifted k-meshes.", "BoltzTraP2 interpolated the bands from 167 k-points that symmetry leaves distinct, and misses further points near the edges by about 1 meV. The crystal's lattice planes lie up to 9.1 Å apart, so each k-point near a band edge was put on a line of 12 across the zone, at right angles to those planes. As a check, the sums were repeated with lines of half as many, and with a Fourier series that is smoother from one line to the next, each time with other random shifts. That changes the given tables of Seebeck coefficients and conductivities by 5% or less, with a coefficient's size taken as at least 86 μV/K and at most 500. Any that it changes by over 5%, or doesn't give, is null, as is an axis's coefficient wherever its conductivity is. So is any mass or power factor that rests on one, or itself changes by over 10%, or whose best doping isn't settled.", "The remaining notes are on the crystal's structure and ground state.", "The crystal lies 10 meV per atom above another structure of this formula, one from the Materials Project in space group P-31m."]}, "run_times": {"this_property": ["r²SCAN+SOC single point with band energies, 4 runs (18 atoms, 75 k-points): from 4 s (bands at 3 k-points) to 23 s (bands at 43 k-points) on 16 vCPUs, summing to 49 s.", "Gaussian-process model of a hybrid's correction to the bands, 3 runs: 1 to 2 s each on 4 vCPUs (AMD EPYC), summing to 4 s.", "HSE06+SOC single point with band energies, 2 runs (18 atoms, 18 k-points, light settings): 99 s (bands at 12 k-points) and 2.2 min (bands at 18 k-points) on 16 vCPUs (Intel Xeon).", "r²SCAN+SOC single point with band energies (18 atoms, 75 k-points, bands at 117 k-points): 30 s on 16 vCPUs (Intel Xeon).", "BoltzTraP2, band interpolation and Boltzmann transport, 3 runs (18 atoms, 22 bands): from 40 s to 42 s (both of those: 167 irreducible k-points) on 4 vCPUs (AMD EPYC), summing to 2.1 min.", "BoltzTraP2, band interpolation and search for valleys (18 atoms, 22 bands, 56 irreducible k-points): 2 s on 4 vCPUs (AMD EPYC).", "Together these used 91 vCPU-minutes."]}}